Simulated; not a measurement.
{"formula": "Nb2V5W4", "space_group": "P-1", "property": "relaxed structure and formation energy", "method": {"name": "r²SCAN", "program": "dft", "known_error": "On alloys and other crystals with few anions or none in our tests, it missed measured formation enthalpies by 0.05 eV per atom and volumes by 1.5% on average. Its competing phases and elements may have used any of our builds. Put on one zero, their energies agreed within 0.13 meV per atom in nine of ten, but about one magnetic run in fifty ended in another state."}, "notes": ["A learned potential took the relaxation's first steps, and DFT finished it. No distortion of lower symmetry was looked for, except any that an order of spins or orbitals brings, so the crystal may be unstable against one.", "The values with spin–orbit coupling rest on a further run, with no atom moved. All the others leave it out.", "The hull is built from a list of measured and predicted phases of these elements, in the same method. Most of those were relaxed by a learned potential and then loosely by DFT, which in a few left the potential's cell as it was.", "In our tests the cohesive energies of 22 transition metals missed by 0.4 eV per atom on average, and a compound carries its elements' errors in proportion.", "The states at the Fermi level are averaged over about 0.1 eV.", "A label such as V1 counts that element's sites, in the structure's order.", "The formation energy is relative to bcc Nb, bcc V and bcc W.", "Our list of phases has no other structure of this formula, so none was compared."], "structure": {"cell": {"a": 2.724, "b": 6.716, "c": 9.209, "alpha": 92.29, "beta": 95.25, "gamma": 97.59}, "sites": [["Nb", "2i", 0.0871, 0.8187, 0.4499], ["V", "1a", 0, 0, 0], ["V", "2i", 0.375, 0.2687, 0.8258], ["V", "2i", 0.4447, 0.0867, 0.2595], ["W", "2i", 0.1877, 0.6409, 0.9132], ["W", "2i", 0.2668, 0.4512, 0.3564]], "relaxed_in": "r²SCAN", "before_relaxation": {"source": "a calculated one from the Alexandria database", "space_group": "P-1", "cell": {"a": 2.74, "b": 6.778, "c": 9.247, "alpha": 92.35, "beta": 95.53, "gamma": 97.7}, "sites": [["Nb", "2i", 0.0882, 0.818, 0.4503], ["V", "1a", 0, 0, 0], ["V", "2i", 0.3729, 0.2688, 0.8253], ["V", "2i", 0.4444, 0.0865, 0.2597], ["W", "2i", 0.1879, 0.641, 0.9134], ["W", "2i", 0.2675, 0.4508, 0.3562]]}}, "values": {"formation_energy_eV_per_atom": -0.011, "energy_above_hull_meV_per_atom": 80, "cohesive_energy_eV_per_atom": 6.2, "band_gap_eV": 0.0, "states_at_fermi_level_per_eV_per_atom": 1.0, "unenhanced_sommerfeld_coefficient_mJ_per_K2_per_mol_of_atoms": 2.37, "density_g_per_cm3": 11.76, "volume_Å3_per_atom": 15.1, "magnetic_order": "none", "formation_energy_with_spin_orbit_eV_per_atom": -0.002, "band_gap_with_spin_orbit_eV": 0.0, "states_at_fermi_level_with_spin_orbit_per_eV_per_atom": 1.01, "dimensions_of_bonding": 3, "is_polar": false, "nearest_neighbours_Å": {"V–V": 2.59, "V–W": 2.59, "W–W": 2.68, "Nb–Nb": 2.69}, "neighbours": {"Nb": "4 Nb (1 at 2.69, 2 at 2.72 and 1 at 3.14 Å), 4 W (2 at 2.70 to 2.74 and 2 at 3.14 to 3.18 Å) and 6 V at 2.71 to 3.24 Å", "V1": "10 V at 2.59 to 3.05 Å and 4 W (2 at 2.64 and 2 at 3.08 Å)", "V2": "6 W (3 at 2.59 to 2.72 and 3 at 3.05 to 3.16 Å), 6 V at 2.60 to 3.07 Å and 2 Nb at 2.73 and 3.12 Å", "V3": "6 V at 2.59 to 3.07 Å, 4 W (2 at 2.63 to 2.69 and 2 at 3.07 to 3.13 Å) and 4 Nb at 2.71 to 3.24 Å", "W1": "8 V (4 at 2.59 to 2.72 and 4 at 3.05 to 3.14 Å) and 6 W (4 at 2.68 to 2.72 and 2 at 3.09 to 3.10 Å)", "W2": "6 W at 2.68 to 3.22 Å, 4 V (2 at 2.69 to 2.72 and 2 at 3.13 to 3.16 Å) and 4 Nb (2 at 2.70 to 2.74 and 2 at 3.14 to 3.18 Å)"}, "lowest_mixture_of_other_formulas": [{"formula": "Nb2V3W", "space_group": "R-3m", "share_of_atoms": 0.545, "formation_energy_eV_per_atom": -0.089, "structure_is_from": "Alexandria"}, {"formula": "V4W5", "space_group": "C2/m", "share_of_atoms": 0.273, "formation_energy_eV_per_atom": -0.09, "structure_is_from": "OQMD"}, {"formula": "VW2", "space_group": "I4/mmm", "share_of_atoms": 0.182, "formation_energy_eV_per_atom": -0.096, "structure_is_from": "OQMD"}], "energy_above_that_mixture_meV_per_atom": 80}, "notes_on_the_results": {"notes": ["No lower state came from starting with parallel or opposed spins."]}, "run_times": {"relaxation_and_ground_state": ["The learned potential PET-OMat, first guess at the structure, which DFT may not use (11 atoms): 10 s on 4 vCPUs (Intel Xeon).", "r²SCAN single point (11 atoms, 72 k-points, spin-polarised): 92 s on 4 vCPUs (Intel Xeon).", "r²SCAN single point, 21 runs: from 8 s (11 atoms, 208 k-points, light settings) to 53 s (22 atoms, 120 k-points, spin-polarised, light settings) on 16 vCPUs, summing to 8.4 min.", "r²SCAN relaxation, 2 runs (11 atoms): 30 s (576 k-points, 4 steps) and 35 s (252 k-points, 6 steps) on 16 vCPUs.", "r²SCAN single point with band energies (11 atoms, 280 k-points, bands at 714 k-points): 36 s on 16 vCPUs (Intel Xeon).", "r²SCAN single point with density of states (11 atoms, 132 k-points, 1,056-point k-mesh for the density of states): 16 s on 16 vCPUs (AMD EPYC).", "r²SCAN+SOC single point with density of states (11 atoms, 132 k-points, 1,056-point k-mesh for the density of states): 73 s on 16 vCPUs (AMD EPYC).", "Together these used 3.2 vCPU-hours."]}}